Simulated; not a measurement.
{"formula": "Rb2KBiF6", "space_group": "Fm-3m", "property": "band gap", "method": {"name": "HSE06, without phonons or spin–orbit coupling, but for the values that name the coupling", "program": "dft", "known_error": "In our tests on 56 compounds of Tl, Pb or Bi, HSE06 without spin–orbit coupling missed the measured gap by 0.5 eV on average, and was usually too wide."}, "notes": ["HSE06's band edges were sought on its k-mesh, at points where the ground state's bands lie at or near their edges, and where its own levels pointed to a narrower gap. So a place that symmetry doesn't fix is usually taken from those bands, and is only rough.", "The change that spin–orbit coupling makes to the gap is from HSE06 made self-consistent with it.", "In our tests on 16 gaps under 4 eV, HSE06 with the coupling was 0.2 eV narrower than measured on average, and it can be 1 eV narrower in an ionic crystal.", "Coordinates of k are in the reciprocal axes of the conventional cell.", "The remaining notes are on the crystal's structure and ground state.", "A real form can lie above another if it is made at high pressure or temperature. DFT can also misrank two forms, as r²SCAN puts rutile above anatase, and hcp Co above bcc."], "values": {"band_gap_eV": 6.13, "gap_type": "indirect", "valence_top_at": "L", "conduction_bottom_at": "near k = (0.39, 0.06, 0.06)", "least_direct_gap_eV": 6.21, "least_direct_gap_at": "L", "band_gap_with_spin_orbit_eV": 5.42, "gap_type_with_spin_orbit": "direct, or nearly so", "least_direct_gap_with_spin_orbit_eV": 5.42}, "structure": {"cell": {"a": 9.486}, "sites": [["Rb", "8c", 0.25, 0.25, 0.25], ["K", "4a", 0, 0, 0], ["Bi", "4b", 0.5, 0.5, 0.5], ["F", "24e", 0.2633, 0, 0]], "relaxed_in": "r²SCAN", "starting_structure": "a measured one from the Crystallography Open Database"}, "ground_state": {"method": "r²SCAN", "program": "dft", "energy_above_hull_meV_per_atom": 50, "band_gap_eV": 5.28, "band_gap_with_spin_orbit_eV": 4.53, "magnetic_order": "none"}, "notes_on_the_results": {"notes": ["The remaining notes are on the crystal's structure and ground state.", "Another structure of this formula, one from Alexandria in space group P2_1/c, lies 43 meV per atom below the crystal."]}, "run_times": {"this_property": ["HSE06 single point with band energies, 2 runs (10 atoms): 9 s (3×3×3 k-mesh, bands at 4 k-points) and 9 s (16 k-points, bands at 2 k-points) on 16 vCPUs (Intel Xeon).", "HSE06+SOC single point with band energies (10 atoms, 16 k-points, bands at 2 k-points): 48 s on 16 vCPUs (Intel Xeon).", "Together these used 18 vCPU-minutes."]}}